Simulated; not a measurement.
{"formula": "FrUSbO6", "space_group": "Imma", "property": "band gap", "method": {"name": "HSE06, without phonons or spin–orbit coupling, but for the values that name the coupling", "program": "dft", "known_error": "In our three tests on gaps that end in an empty f level, HSE06 without spin–orbit coupling lay 0 to 1.1 eV above the measured optical gap."}, "notes": ["The change that spin–orbit coupling makes to the gap is from HSE06 made self-consistent with it.", "Coordinates of k are in the reciprocal axes of the conventional cell.", "The remaining notes are on the crystal's structure and ground state.", "Nearly all the compounds of Fr from which the hull is built are copies of like elements' compounds, so a missing competing phase is likelier than usual."], "structure": {"cell": {"a": 7.344, "b": 7.908, "c": 10.81}, "sites": [["Fr", "4e", 0, 0.25, 0.6156], ["U", "4a", 0, 0, 0], ["Sb", "4c", 0.25, 0.25, 0.25], ["O", "4e", 0, 0.25, 0.3143], ["O", "4e", 0, 0.25, 0.9312], ["O", "16j", 0.1952, 0.071, 0.1257]], "relaxed_in": "r²SCAN", "starting_structure": "a guess, made by putting other elements into another crystal's structure, with its cell estimated from like compounds, by learned potentials and a fit to DFT's volumes"}, "values": {"band_gap_eV": 3.3, "gap_type": "direct", "valence_top_at": "zone-boundary point k = (0, 0, 1)", "conduction_bottom_at": "zone-boundary point k = (0, 0, 1)", "least_direct_gap_eV": 3.3, "band_gap_with_spin_orbit_eV": 3.21, "least_direct_gap_with_spin_orbit_eV": 3.21}, "ground_state": {"method": "r²SCAN", "program": "dft", "energy_above_hull_meV_per_atom": 0, "band_gap_eV": 1.93, "band_gap_with_spin_orbit_eV": 1.7, "magnetic_order": "none"}, "run_times": {"this_property": ["HSE06 single point with band energies (18 atoms, 3×3×3 k-mesh, bands at 6 k-points): 2.9 min on 32 vCPUs (Intel Xeon).", "HSE06 single point (18 atoms, 16 k-points): 61 s on 16 vCPUs (Intel Xeon).", "HSE06+SOC single point (18 atoms, 16 k-points): 5.0 min on 32 vCPUs (Intel Xeon).", "Together these used 4.5 vCPU-hours."]}}